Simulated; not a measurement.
{"formula": "Hf3S4", "space_group": "Cmmm", "property": "electric field gradients and quadrupole couplings", "method": {"name": "r²SCAN", "program": "dft", "known_error": "In our tests on 74 crystals, 83 quadrupole couplings of various elements lay typically 10% from the measured ones, and within 25% four times in five, though small ones can be far off."}, "notes": ["The gradients are for atoms at rest. Vzz is the tensor's principal value of largest size. A coupling is the size of eQVzz/h, for the isotope's tabulated quadrupole moment Q (Stone, IAEA, INDC(NDS)-0833, 2021). A site's number counts its element's sites in the structure's order.", "Spin–orbit coupling is left out, which can move the gradients at and beside Hf. In our tests it moved some heavy elements' by next to nothing, and Bi's in Bi₂Se₃ by over half."], "caution": "Some of these results are doubtful; see the notes after them.", "structure": {"cell": {"a": 7.283, "b": 10.06, "c": 3.613}, "sites": [["Hf", "2a", 0, 0, 0], ["Hf", "4f", 0.25, 0.25, 0.5], ["S", "4h", 0.2529, 0, 0.5], ["S", "4i", 0, 0.2605, 0]], "relaxed_in": "r²SCAN", "starting_structure": "a guess, made by putting other elements into another crystal's structure, and relaxing or resizing it with learned potentials"}, "values": {"sites": {"Hf1": {"Vzz_1e21_V_per_m2": -3.12, "asymmetry": 0.31, "isotope": "177Hf", "quadrupole_coupling_size_MHz": 254, "highest_NQR_line_MHz": 54.0}, "Hf2": {"Vzz_1e21_V_per_m2": -11.0, "asymmetry": 0.19, "isotope": "177Hf", "quadrupole_coupling_size_MHz": 894, "highest_NQR_line_MHz": 191}, "S1": {"Vzz_1e21_V_per_m2": -0.09, "asymmetry": 0.84, "Vzz_axis": "along c", "isotope": "33S", "quadrupole_coupling_size_MHz": 0.147, "highest_NQR_line_MHz": 0.082}, "S2": {"Vzz_1e21_V_per_m2": -1.05, "asymmetry": 0.22, "Vzz_axis": "along b (towards a neighbouring Hf)", "isotope": "33S", "quadrupole_coupling_size_MHz": 1.76, "highest_NQR_line_MHz": 0.886}}}, "ground_state": {"method": "r²SCAN", "program": "dft", "energy_above_hull_meV_per_atom": 99, "magnetic_order": "none"}, "notes_on_the_results": {"notes": ["At S1, a coarser mesh of k-points changes the gradient by 31%.", "By Löwdin's projections, S1's p orbital along the axis of Vzz holds 1.54 electrons, and the two across it 1.54 each on average; S2's p orbital along the axis of Vzz holds 1.55 electrons, and the two across it 1.52 each on average. These counts move charge from anions to cations, so they compare only between sites with like neighbours, and to about 0.03 electron. In our tests an imbalance of under 0.2 electron followed the gradient poorly.", "At Hf1 and Hf2, a coarser mesh of k-points may change the gradient by up to a quarter, or by 0.04 × 10²¹ V/m² where it is small.", "Where the asymmetry is near 1, Vzz's sign and axis say little."]}, "run_times": {"this_property": ["r²SCAN single point with electric field gradients, 2 runs (7 atoms): 13 s (1,400 k-points) and 17 s (2,904 k-points) on 16 vCPUs (AMD EPYC).", "r²SCAN single point (7 atoms, 704 k-points): 27 s on 4 vCPUs (AMD EPYC).", "Together these used 9.8 vCPU-minutes."]}}